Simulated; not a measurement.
{"formula": "Ni8Pt2Zn", "space_group": "C2/m", "property": "relaxed structure and formation energy", "method": {"name": "r²SCAN", "program": "dft", "known_error": "On magnetic metals in our tests, it missed measured formation enthalpies by 0.08 eV per atom and volumes by 2% on average. Its competing phases and elements may have used any of our builds. Put on one zero, their energies agreed within 0.13 meV per atom in nine of ten, but about one magnetic run in fifty ended in another state."}, "notes": ["A learned potential took the relaxation's first steps, and DFT finished it. No distortion of lower symmetry was looked for, except any that an order of spins or orbitals brings, so the crystal may be unstable against one.", "The values with spin–orbit coupling rest on a further run, with no atom moved and the spins started along c. All the others leave it out.", "The hull is built from a list of measured and predicted phases of these elements, in the same method. Most of those were relaxed by a learned potential and then loosely by DFT, which in a few left the potential's cell as it was.", "In our tests the cohesive energies of 22 transition metals missed by 0.4 eV per atom on average, and a compound carries its elements' errors in proportion.", "The states at the Fermi level are averaged over about 0.1 eV.", "A label such as Ni1 counts that element's sites, in the structure's order.", "The formation energy is relative to ferromagnetic fcc Ni, fcc Pt and hcp Zn.", "Our list of phases has no other structure of this formula, so none was compared.", "r²SCAN can give a metal moments that are too large, or that the real one lacks, and can choose the wrong order."], "structure": {"cell": {"a": 12.955, "b": 3.62, "c": 5.712, "beta": 106.12}, "sites": [["Ni", "4i", 0.0862, 0, 0.4525], ["Ni", "4i", 0.1768, 0, 0.9102], ["Ni", "4i", 0.3669, 0, 0.8238], ["Ni", "4i", 0.458, 0, 0.2746], ["Pt", "4i", 0.2764, 0, 0.353], ["Zn", "2a", 0, 0, 0]], "relaxed_in": "r²SCAN", "before_relaxation": {"source": "a calculated one from the Alexandria database", "space_group": "C2/m", "cell": {"a": 13.042, "b": 3.666, "c": 5.769, "beta": 105.99}, "sites": [["Ni", "4i", 0.0863, 0, 0.4524], ["Ni", "4i", 0.1781, 0, 0.9099], ["Ni", "4i", 0.3664, 0, 0.8248], ["Ni", "4i", 0.4584, 0, 0.2756], ["Pt", "4i", 0.2761, 0, 0.3545], ["Zn", "2a", 0, 0, 0]]}}, "values": {"formation_energy_eV_per_atom": -0.086, "energy_above_hull_meV_per_atom": 62, "cohesive_energy_eV_per_atom": 4.64, "band_gap_eV": 0.0, "states_at_fermi_level_per_eV_per_atom": 0.91, "unenhanced_sommerfeld_coefficient_mJ_per_K2_per_mol_of_atoms": 2.14, "density_g_per_cm3": 11.94, "volume_Å3_per_atom": 11.7, "magnetic_order": "ferromagnetic", "kind_of_order_is_decided_in_this_method": true, "net_moment_μB_per_formula_unit": 5.82, "formation_energy_with_spin_orbit_eV_per_atom": -0.085, "band_gap_with_spin_orbit_eV": 0.0, "states_at_fermi_level_with_spin_orbit_per_eV_per_atom": 0.94, "dimensions_of_bonding": 3, "is_polar": false, "nearest_neighbours_Å": {"Ni–Ni": 2.44, "Ni–Zn": 2.48, "Ni–Pt": 2.5}, "neighbours": {"Ni1": "8 Ni at 2.44 to 2.58 Å, 1 Zn at 2.52 Å and 3 Pt (2 at 2.56 and 1 at 2.68 Å) [cuboctahedron]", "Ni2": "1 Zn at 2.48 Å, 3 Pt (1 at 2.50 and 2 at 2.53 Å) and 8 Ni at 2.53 to 2.64 Å [cuboctahedron]", "Ni3": "7 Ni at 2.48 to 2.64 Å, 2 Zn at 2.51 Å and 3 Pt (2 at 2.59 and 1 at 2.62 Å) [cuboctahedron]", "Ni4": "9 Ni at 2.48 to 2.55 Å, 1 Pt at 2.51 Å and 2 Zn at 2.55 Å [cuboctahedron]", "Pt": "10 Ni at 2.50 to 2.68 Å and 2 Pt at 2.68 Å [cuboctahedron]", "Zn": "12 Ni at 2.48 to 2.55 Å [cuboctahedron]"}, "shortest_distances_of_other_pairs_Å": {"Pt–Zn": 3.59, "Zn–Zn": 3.62}, "lowest_mixture_of_other_formulas": [{"formula": "Ni", "share_of_atoms": 0.455}, {"formula": "Ni3Pt", "space_group": "Pm-3m", "share_of_atoms": 0.364, "formation_energy_eV_per_atom": -0.09, "structure_is_from": "the Materials Project"}, {"formula": "PtZn", "space_group": "P4/mmm", "share_of_atoms": 0.182, "formation_energy_eV_per_atom": -0.632, "structure_is_from": "the Materials Project"}], "energy_above_that_mixture_meV_per_atom": 62}, "run_times": {"relaxation_and_ground_state": ["The learned potential PET-OMat, first guess at the structure, which DFT may not use (11 atoms): 10 s on 4 vCPUs (AMD EPYC).", "r²SCAN single point, 2 runs (11 atoms): 14 s (240 k-points, light settings) and 32 s (80 k-points, spin-polarised) on 4 vCPUs (Intel Xeon).", "r²SCAN single point, 51 runs (spin-polarised): from 7 s (11 atoms, 240 k-points, light settings) to 95 s (22 atoms, 384 k-points) on 16 vCPUs, summing to 19 min.", "r²SCAN relaxation, 3 runs (spin-polarised, 5 steps): from 25 s to 53 s (both of those: 22 atoms, 144 k-points) on 16 vCPUs, summing to 1.9 min.", "r²SCAN single point, 2 runs (11 atoms, 240 k-points, spin-polarised, light settings): 56 s to 5.0 min each on 16 vCPUs.", "r²SCAN single point with band energies, 2 runs (11 atoms, 768 k-points, spin-polarised): 94 s (bands at 249 k-points) and 96 s (bands at 250 k-points) on 16 vCPUs (Intel Xeon).", "r²SCAN single point with density of states (11 atoms, 196 k-points, 1,568-point k-mesh for the density of states, spin-polarised): 26 s on 16 vCPUs (AMD EPYC).", "r²SCAN+SOC single point with density of states (11 atoms, 196 k-points, 1,568-point k-mesh for the density of states): 88 s on 16 vCPUs (AMD EPYC).", "Together these used 8.6 vCPU-hours."]}}